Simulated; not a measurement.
{"formula": "Ho3TaO7", "space_group": "C222_1", "property": "lattice thermal conductivity", "of": {"temperature_K": 300}, "method": {"name": "the phonons' Boltzmann equation with three-phonon, four-phonon and isotope scattering, and wave-like tunnelling between branches, on forces from r²SCAN", "program": "Our DFT code, phono3py 4.13 and FourPhonon 1.3, with our own scripts for the force constants", "known_error": "In our test of r²SCAN near 300 K on 44 crystals that are bonded in three dimensions, it lay typically 13% above single crystals' measured values and 50% above polycrystals', and one in ten was off by a factor of 2."}, "notes": ["The crystal is taken as perfectly ordered, and any mixing of its elements on one kind of site, as in a solid solution, would usually lower the conductivity, and greatly if their masses differ widely.", "The conductivity is a mean over directions, for the perfect lattice as it is at 0 K, whether or not that survives to this temperature.", "The force constants were fitted to the forces in 70 randomly displaced supercells, with Born charges found by perturbation theory in our DFT code with r²SCAN.", "The strongest bonds set the cubic forces' share, which says little of a loosely held atom.", "The carriers' medians are weighted by the heat that each mode carries, and that of the free path needn't be the product of the other two. These medians follow whichever modes still carry the heat, so more scattering can raise them.", "Branches are counted from the lowest at each wavevector.", "The phonons' mesh has 250 wavevectors, and a listed mode's share of the heat is that of all its equivalent wavevectors together. The modes nearest Γ also stand for the longer waves that the mesh misses, so their shares, and those of the lowest frequencies, depend on the mesh. The four-phonon rates are sampled at random, so the lifetime and share of a mode that is scattered mostly that way can be far off.", "Tunnelling between branches is in the conductivity, and is left out of the shares of the heat and of the medians.", "The 4f levels of Ho, which scatter phonons and hold heat in a real crystal, are left out.", "An element's sites are numbered in the order in which the structure lists them.", "Wavevectors q are in the reciprocal axes of the conventional cell. After ≡ comes the shortest equivalent one.", "Our tests of these vibrations against measurement had no crystal with a partly filled 4f shell in the core.", "The values leave out spin–orbit coupling.", "The remaining notes are on the crystal's structure and ground state.", "Ho is calculated as trivalent, with its 4f electrons held in the core, so their moment and levels are left out. Its PAW file is pslibrary's, regenerated with an added f projector that was set by agreement with VASP.", "The gap in r²SCAN is usually too narrow, but the 4f levels that are left out, above all Pr's and Tb's, can really lie inside a wide gap, and make the real one narrower still.", "The ground state's values with spin–orbit coupling are our DFT code's without it, plus the changes that VASP finds in r²SCAN, since our DFT code can't add it with our PAW files that hold 4f electrons in the core."], "caution": "Some of these results are doubtful; see the notes after them.", "values": {"conductivity_W_per_m_K": 2.6, "conductivity_by_axis_W_per_m_K": {"a": 2.1, "b": 2.3, "c": 3.3}, "isotopically_pure_conductivity_W_per_m_K": 2.6, "conductivity_in_100_nm_grains_W_per_m_K": 2.0, "conductivity_by_axis_within_one_100_nm_grain_W_per_m_K": {"a": 1.6, "b": 1.9, "c": 2.4}, "frequency_below_which_heat_is_carried_in_100_nm_grains_cm-1": {"50%": 60, "90%": 267}, "percent_of_heat_by_the_lowest_three_branches_in_100_nm_grains": 59, "lattice_thermal_diffusivity_mm2_per_s": 1.0, "isochoric_heat_capacity_MJ_per_m3_K": 2.51, "heat_carriers": {"median_free_path_nm": 26, "median_speed_km_per_s": 2.6, "median_lifetime_ps": 10, "percent_of_heat_capacity_that_carries_half_the_heat": 0.4}, "frequency_below_which_heat_is_carried_cm-1": {"50%": 42, "90%": 176}, "percent_of_heat_by_frequency_cm-1": {"0 to 50": 53, "50 to 100": 25, "100 to 150": 9, "150 to 200": 5, "200 to 250": 1, "250 to 300": 1, "300 to 350": 1, "over 350": 5}, "percent_of_heat_by_branch": {"1": 22, "2": 35, "3": 15, "4": 2, "5": 2, "6": 1, "7 to 66": 24}, "modes_that_carry_the_most_heat": [{"branch": 2, "at": "q = (1/5, 0, 0)", "equivalent_wavevectors": 2, "frequency_cm-1": 28, "speed_km_per_s": 3.0, "lifetime_ps": 66, "percent_of_heat": 7.1}, {"branch": 1, "at": "q = (0, 0, 1/5)", "equivalent_wavevectors": 2, "frequency_cm-1": 29, "speed_km_per_s": 3.1, "lifetime_ps": 57, "percent_of_heat": 6.7}, {"branch": 2, "at": "q = (0, 1/5, 1/5)", "equivalent_wavevectors": 4, "frequency_cm-1": 35, "speed_km_per_s": 2.9, "lifetime_ps": 32, "percent_of_heat": 5.0}, {"branch": 3, "at": "q = (0, 0, 1/5)", "equivalent_wavevectors": 2, "frequency_cm-1": 53, "speed_km_per_s": 5.5, "lifetime_ps": 13, "percent_of_heat": 4.9}, {"branch": 2, "at": "q = (1/5, 1/5, 0)", "equivalent_wavevectors": 4, "frequency_cm-1": 35, "speed_km_per_s": 2.8, "lifetime_ps": 30, "percent_of_heat": 4.4}, {"branch": 2, "at": "q = (0, 1/5, 0)", "equivalent_wavevectors": 2, "frequency_cm-1": 22, "speed_km_per_s": 3.4, "lifetime_ps": 44, "percent_of_heat": 3.7}, {"branch": 2, "at": "q = (0, 0, 1/5)", "equivalent_wavevectors": 2, "frequency_cm-1": 30, "speed_km_per_s": 3.2, "lifetime_ps": 24, "percent_of_heat": 3.1}, {"branch": 1, "at": "q = (0, 1/5, 1/5)", "equivalent_wavevectors": 4, "frequency_cm-1": 33, "speed_km_per_s": 2.6, "lifetime_ps": 22, "percent_of_heat": 3.0}], "heat_capacity_weighted_anharmonic_linewidth_percent_of_frequency": 3.7, "cubic_forces_at_classical_thermal_displacements_percent_of_harmonic": 14, "four_phonon_percent_of_heat_carrying_phonons_scattering": 17, "tunnelling_percent_of_conductivity": 24}, "structure": {"cell": {"a": 7.48, "b": 10.425, "c": 7.38}, "sites": [["Ho", "4a", 0.0354, 0, 0], ["Ho", "8c", 0.2322, 0.2679, 0.759], ["Ta", "4a", 0.5019, 0, 0], ["O", "4b", 0, 0.1292, 0.25], ["O", "4b", 0, 0.5699, 0.25], ["O", "4b", 0, 0.8607, 0.25], ["O", "8c", 0.1797, 0.371, 0.0448], ["O", "8c", 0.2063, 0.377, 0.4757]], "relaxed_in": "r²SCAN", "starting_structure": "a calculated one from the Materials Project"}, "ground_state": {"method": "r²SCAN", "program": "our DFT code", "energy_above_hull_meV_per_atom": 0, "magnetic_order_without_4f_moments": "none"}, "notes_on_the_results": {"notes": ["The conductivity would be 19% higher without four-phonon scattering, and unchanged in the relaxation-time approximation.", "Our own correction for the longest sound waves, which phono3py's mesh samples poorly, gives 16% of the conductivity.", "The grains' walls are taken to scatter every phonon. The conductivity in grains includes 0.62 W/(m K) of tunnelling, which was calculated again with the walls' scattering added to the modes' widths. The values by axis within one grain include tunnelling.", "Tunnelling isn't calculated again for the mean values without four-phonon scattering and with one isotope of each element, but is held at 0.62 W/(m K).", "By the fitted force constants, the lowest optical mode at Γ is 70 cm⁻¹, with 78% of its kinetic energy on Ho (65% on Ho1 and 13% on Ho2) and 16% on O (14% on O4); and the lowest mode of the waves that double the cell, at the zone-boundary point q = (1, 0, 0) ≡ (0, 1, 0), is 22 cm⁻¹, with 65% of its kinetic energy on Ho (35% on Ho2 and 30% on Ho1) and 34% on O (24% on O4). Under 40 cm⁻¹ the fit can be off by tens of cm⁻¹, and can hide a weak instability. A mode can be low because its atoms are heavy, so these shares needn't show which atom is held most loosely.", "In its harmonic spectrum, by frozen waves, a mode at Γ or on the zone's boundary is too soft, beside the calculation's noise, to be sure of its frequency or that it's real."]}, "run_times": {"this_property": ["Drawing of randomly displaced supercells: 2 s on 4 vCPUs (AMD EPYC).", "Our DFT code, r²SCAN single point, 64 runs: from 10 s (88 atoms, 4 k-points) to 35 s (110 atoms, 2×2×2 k-mesh) on 16 vCPUs, summing to 20 min.", "Our DFT code, r²SCAN single point, 10 runs (66 atoms, 4 k-points): 25 to 28 s each on 4 vCPUs (AMD EPYC), summing to 4.4 min.", "Our DFT code, r²SCAN DFPT permittivity and Born charges with their ground state (22 atoms, 36 k-points, 144-point k-mesh for the field's response in a reduced basis): 2.6 min on 16 vCPUs (AMD EPYC).", "phono3py and FourPhonon, phonon Boltzmann transport with three-phonon scattering and randomly sampled four-phonon processes, after a fit of force constants to given forces (22 atoms, 250 three-phonon q-points): 5.0 min on 16 vCPUs (AMD EPYC).", "Together these used 7.7 vCPU-hours."]}}